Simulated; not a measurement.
{"material": "amorphous La₂Si₂O₇", "defect": "Sn in place of Si", "method": "These results are calculated by density functional theory, in the hybrid HSE06 unless a key names another functional. The film is modelled by 6 periodic cells, with no surface, which were chosen from 8 for a low energy, a wide gap and few dangling bonds. First the learned potential PET-MAD-S 1.6 quenched them from the melt at about 70 K/ps, with springs to keep hot anions from pairing. r²SCAN then aged each by keeping whichever of over 100 local disturbances lowered it, and r²SCAN+rVV10 relaxed it to zero stress. Plain r²SCAN then relaxed its atoms once more. Each site is a random Si atom of a cell. The film only relaxes about the defect, and isn't melted or annealed with it, so an impurity that was there during growth may be bonded otherwise. Our plane-wave PAW DFT code relaxed each charge at fixed volume and spin, first in r²SCAN (500 eV) from distorted starts and from the neighbouring charges' structures, and then in HSE06 (450 eV) from the best of those, at Γ. Spin–orbit coupling and zero-point motion are left out. Charged cells have Kumagai and Oba's correction, and vertical levels that of Gake et al., both in our own code, with the film's dielectric constants from perturbation theory in r²SCAN, at Γ in one to three of its cells.", "known_error": "In our tests, mostly on vacancies, H and main-group guests in oxides and nitrides, a site's thermodynamic level in HSE06 moved by 0.05 eV in VASP at the same structures (root mean square), by 0.2 in a cell four times as large, and by 0.2 with 60% more starts, which moved a mean of six sites by 0.1. Most hardly moved, and a few by 1 eV or more. Those starts moved HSE06's vertical levels by 0.4 eV, and formation energies in both HSE06 and r²SCAN by 0.2, apart from two sites in Si₃N₄. Where we compared them, HSE06's gaps of such cells lay from about 1.5 eV under measured ones (SiO₂ and AlN) to about 1 over (Nb₂O₅), so whether a level near an edge is in a real film's gap isn't settled.", "check_against_measurements": "In HSE06, eleven vertical levels in amorphous oxides were 0.9 eV from measured absorption, photoemission and detrapping energies (root mean square), which misses our bar of 0.6, though an absorption also has the attraction that these leave out. The error in a change was 1.2 eV, against 2.1 for predicting none. HSE06's thermodynamic levels in two silicate glasses failed against redox potentials in melts: under 80% of pairs were in order, and changes were worse than predicting none. A melt compensates each charge and these cells don't, and the errors follow the defect's charge, by about 1 eV for each unit.", "definitions": "A level is the Fermi level at which two relaxed charges are equal in energy, whatever barrier lies between them. A vertical level keeps the atoms of its first charge, and has no attraction between electron and hole. Each method's edges are its own highest filled and lowest empty levels of the same cell with nothing added. They can be tail states, and they and the film's own traps can lie on the miscoordinated atoms that a fast quench leaves. U is the level at which a charge gains an electron less that at which it loses one. It is given only at sites where every carrier is on or beside the defect, and the spin on the Sn changes in both steps with no bond between anions made or broken, so its mean needn't be the difference of the mean levels. A carrier counts as spread if under about half of it lies in a sphere of 15 atoms' volume. So small a cell can't hold a shallow, hydrogen-like state. A state with no unpaired electron is spin-restricted. Each method has its own state of each charge, which is the lowest that it found, except that one with a spread carrier has to be 0.7 eV lower to count, and one with a carrier trapped elsewhere 0.5 eV. Charges that weren't tried can be lower, as the film itself can trap further carriers. A bond is any contact within 0.45 Å of the covalent radii's sum that no third atom bridges at over 80°. Formation energies have the Fermi level at the method's own valence edge, and exchange atoms with grey Sn and Si. They leave out what the glass itself gained, where undoing the defect shows a gain. If the Sn held all the change, its formal valence would be the charge plus 4. An atom's spin or share is that in its Voronoi cell.", "charges_tried": ["+1", "0", "−1", "−2"], "site": "2 of 6", "place_angstrom": [1.76, 9.68, 2.75], "bonds_of_the_Si_that_was_there_in_r2scan": "O at 1.59, O at 1.62, O at 1.63, O at 1.67 Å", "the_host_cells_atoms_by_number_of_bonds_in_r2scan": {"La": {"6": 3, "7": 6, "8": 11}, "O": {"2": 3, "3": 46, "4": 21}, "Si": {"4": 20}}, "structure_before_relaxing_made_from_the_r2scan_host": {"lattice_angstrom": [[11.827, -0.189, -0.436], [-0.199, 11.083, 0.387], [-0.418, 0.364, 11.994]], "positions_angstrom": {"La1": [1.03, 6.84, 3.81], "La2": [10.43, 5.67, 6.01], "La3": [8.43, 5.66, 9.57], "La4": [3.99, 1.27, 1.88], "La5": [2.91, 9.39, 6.31], "La6": [5.82, 4.3, 0.14], "La7": [7.05, 10.59, 5.03], "La8": [8.84, 6.11, 2.24], "La9": [1.8, 6.75, 9.69], "La10": [2.69, 10.22, 9.88], "La11": [7.77, 9.98, 1.3], "La12": [11.55, 1.12, 1.29], "La13": [2.99, 3.25, 8.86], "La14": [9.23, 2.0, 6.92], "La15": [5.1, 6.84, 8.0], "La16": [2.03, 3.06, 4.61], "La17": [10.99, 10.38, 5.57], "La18": [5.8, 3.87, 4.61], "La19": [10.89, 8.59, 11.68], "La20": [8.29, 9.49, 8.28], "O21": [2.77, 7.09, 5.68], "O22": [8.95, 10.99, 6.29], "O23": [1.11, 5.15, 5.8], "O24": [4.07, 0.0, 7.26], "O25": [2.17, 2.31, 6.85], "O26": [2.13, 4.99, 2.81], "O27": [11.23, 2.18, 9.66], "O28": [1.05, 8.43, 1.99], "O29": [6.11, 4.75, 8.75], "O30": [0.45, 8.97, 9.79], "O31": [10.27, 4.05, 8.0], "O32": [6.45, 2.63, 1.75], "O33": [5.21, 0.39, 9.42], "O34": [1.73, 1.18, 9.04], "O35": [5.89, 10.26, 2.7], "O36": [4.79, 6.58, 1.01], "O37": [1.58, 9.41, 4.34], "O38": [9.56, 0.3, 8.83], "O39": [3.09, 4.09, 12.76], "O40": [-0.1, 6.92, 8.24], "O41": [9.83, 8.36, 1.66], "O42": [7.16, 8.4, 6.33], "O43": [2.78, 8.4, 11.36], "O44": [4.95, 7.71, 3.37], "O45": [5.21, 2.36, 7.78], "O46": [7.23, 3.42, 6.64], "O47": [10.95, 10.37, 3.06], "O48": [11.35, 2.41, 3.29], "O49": [6.78, 0.2, 7.2], "O50": [1.0, 4.36, 9.55], "O51": [6.89, 7.72, 9.32], "O52": [4.47, 0.16, -0.29], "O53": [9.88, 7.75, 9.54], "O54": [4.22, 6.35, 10.51], "O55": [8.41, 6.4, 4.69], "O56": [9.17, 1.73, 11.07], "O57": [7.08, 7.73, 1.85], "O58": [10.85, 7.92, 4.13], "O59": [8.65, 9.45, 3.68], "O60": [6.31, 5.38, 2.65], "O61": [6.08, 6.04, 5.99], "O62": [8.91, 3.49, 2.67], "O63": [4.16, 2.32, 3.9], "O64": [11.52, 1.29, 6.61], "O65": [6.67, 1.3, 11.32], "O66": [3.29, 8.36, 8.47], "O67": [7.57, 3.89, 11.29], "O68": [4.69, 9.82, 4.89], "O69": [1.9, 2.44, 2.27], "O70": [10.53, 5.81, 0.51], "O71": [3.0, 5.49, 7.84], "O72": [7.98, 9.22, 11.2], "O73": [10.54, 4.64, 10.42], "O74": [7.57, 2.56, 9.08], "O75": [4.69, 2.82, 10.55], "O76": [8.45, 6.34, 7.27], "O77": [5.42, 8.64, 11.3], "O78": [10.81, 5.09, 3.42], "O79": [3.41, 9.66, 2.52], "O80": [0.43, 6.75, 11.61], "O81": [10.78, 11.03, 11.55], "O82": [7.37, 1.86, 4.06], "O83": [1.22, 10.73, 7.26], "O84": [10.42, 8.93, 7.3], "O85": [7.2, 6.57, 11.58], "O86": [9.87, 3.5, 5.2], "O87": [1.48, 11.13, 2.13], "O88": [0.69, 4.02, 0.8], "O89": [3.65, 4.54, 5.53], "O90": [8.69, 1.0, 1.83], "Si91": [10.1, 8.98, 3.14], "Si92": [4.15, 7.63, 11.54], "Si93": [7.51, 6.82, 5.98], "Si94": [6.5, 3.36, 8.05], "Si95": [2.63, 5.58, 6.24], "Si96": [6.91, 8.04, 10.94], "Si97": [-0.56, 5.61, 12.13], "Si98": [1.21, 1.16, 7.49], "Si99": [10.27, 0.93, 10.11], "Si100": [11.28, 3.74, 9.22], "Si101": [10.29, 3.56, 3.65], "Si102": [7.83, 2.18, 2.52], "Si103": [4.75, 9.32, 3.36], "Si104": [7.74, 2.42, 10.74], "Si105": [2.14, 3.92, 1.61], "Si106": [5.8, 6.87, 2.28], "Si107": [11.1, 8.06, 8.48], "Si108": [5.38, 0.68, 7.8], "Si109": [5.1, 1.28, 10.8], "Sn110": [1.76, 9.68, 2.75]}}, "gap_in_hse06_ev": 5.89, "gap_in_r2scan_ev": 4.62, "levels": [{"charges": "+1/0", "above_valence_edge_in_hse06_ev": 1.27, "below_conduction_edge_in_hse06_ev": 4.63, "above_valence_edge_in_r2scan_ev": 0.54, "notes_on_hse06": ["Here the spin changes on the atoms beside the Sn, and hardly on the Sn itself."]}, {"charges": "0/−1", "above_valence_edge_in_hse06_ev": 4.26, "below_conduction_edge_in_hse06_ev": 1.64, "above_valence_edge_in_r2scan_ev": 3.31}, {"charges": "−1/−2", "above_valence_edge_in_hse06_ev": 3.65, "below_conduction_edge_in_hse06_ev": 2.24, "above_valence_edge_in_r2scan_ev": 2.84}, {"charges": "0/−2", "above_valence_edge_in_hse06_ev": 3.95, "below_conduction_edge_in_hse06_ev": 1.94, "above_valence_edge_in_r2scan_ev": 3.08}], "vertical_levels": [{"from_charge": "+1", "to_charge": "0", "above_valence_edge_in_hse06_ev": 3.27, "below_conduction_edge_in_hse06_ev": 2.62}, {"from_charge": "0", "to_charge": "−1", "above_valence_edge_in_hse06_ev": 6.04, "below_conduction_edge_in_hse06_ev": -0.15, "notes_on_hse06": ["Here it lies within the conduction band."]}, {"from_charge": "−1", "to_charge": "0", "above_valence_edge_in_hse06_ev": 2.32, "below_conduction_edge_in_hse06_ev": 3.58}, {"from_charge": "−1", "to_charge": "−2", "above_valence_edge_in_hse06_ev": 5.26, "below_conduction_edge_in_hse06_ev": 0.64}, {"from_charge": "−2", "to_charge": "−1", "above_valence_edge_in_hse06_ev": 2.17, "below_conduction_edge_in_hse06_ev": 3.72}], "u_by_charge_in_hse06_ev": {"−1": -0.61}, "states_in_hse06": [{"charge": "+1", "unpaired_electrons": 1, "carriers": "on or beside the defect", "lowest_of_the_charges_tried_at_fermi_levels": "below 1.27 eV", "formation_energy_in_r2scan_ev": 3.96, "correction_included_in_hse06_ev": 0.23, "bonds_of_the_added_Sn": "O at 1.95, O at 1.96, O at 2.02, O at 2.03, O at 2.09 Å", "atoms_with_most_spin": [{"atom": "O87", "spin": 0.75, "from_the_added_atom_angstrom": 2.0, "bonds": "Sn at 2.02, La at 2.67, La at 2.81 Å"}, {"atom": "O69", "spin": 0.22, "from_the_added_atom_angstrom": 3.1, "bonds": "Si at 1.66, La at 2.46, La at 2.61, La at 2.66 Å"}], "other_minima": [{"uncorrected_energy_over_this_in_hse06_ev": 0.72, "unpaired_electrons": 1}], "unpaired_electrons_tried_in_either_method": [1], "starts": {"HSE06": 3, "r²SCAN": 12}, "largest_force_ev_per_angstrom": 0.031, "relaxed_positions_of_atoms_that_moved_over_0.15_angstrom": {"La1": [0.98, 6.6, 3.6], "La4": [4.3, 1.29, 1.97], "La5": [2.81, 9.5, 6.25], "La7": [7.11, 10.52, 5.19], "La10": [2.53, 10.17, 9.72], "La11": [7.48, 10.04, 1.28], "La12": [11.22, 1.39, 1.13], "La16": [2.05, 2.89, 4.66], "La20": [8.29, 9.56, 8.44], "O21": [2.51, 7.15, 5.52], "O26": [2.07, 4.73, 2.81], "O27": [11.39, 2.17, 9.66], "O28": [1.01, 8.45, 2.14], "O29": [5.97, 4.72, 8.66], "O30": [0.39, 8.9, 9.93], "O31": [10.46, 4.0, 7.94], "O33": [5.0, 0.27, 9.54], "O34": [1.83, 1.3, 9.13], "O35": [5.89, 10.22, 3.04], "O37": [1.32, 10.85, 4.87], "O39": [3.11, 3.91, 12.82], "O41": [9.8, 8.23, 1.76], "O42": [7.38, 8.39, 6.46], "O44": [4.69, 7.72, 3.22], "O45": [5.28, 2.26, 7.97], "O46": [7.13, 3.35, 6.53], "O47": [11.1, 10.37, 2.61], "O48": [11.3, 2.5, 3.17], "O49": [6.76, 0.08, 7.41], "O52": [5.33, -0.02, 0.18], "O55": [8.54, 6.51, 4.72], "O56": [9.34, 1.99, 11.01], "O58": [11.18, 8.24, 4.13], "O59": [8.9, 9.69, 3.79], "O65": [6.92, 1.26, 10.95], "O66": [3.19, 8.36, 8.35], "O68": [4.9, 9.39, 5.25], "O69": [1.88, 2.19, 2.31], "O74": [7.77, 2.82, 8.97], "O75": [4.63, 2.64, 10.76], "O76": [8.51, 6.17, 7.29], "O79": [3.34, 10.02, 3.21], "O80": [0.52, 6.68, 11.72], "O83": [1.21, 10.67, 7.64], "O84": [10.39, 8.96, 7.45], "O87": [1.56, 11.5, 1.54], "O88": [0.69, 3.86, 0.77], "O90": [8.71, 1.07, 1.67], "Si103": [4.72, 9.28, 3.65], "Si104": [7.87, 2.53, 10.61], "Si105": [2.13, 3.67, 1.6], "Si108": [5.35, 0.59, 7.93], "Si109": [5.28, 1.18, 10.89], "Sn110": [1.32, 10.16, 3.04]}}, {"charge": "0", "unpaired_electrons": 0, "lowest_of_the_charges_tried_at_fermi_levels": "above 1.27 eV and below 3.95 eV", "formation_energy_in_r2scan_ev": 4.5, "bonds_of_the_added_Sn": "O at 1.94, O at 1.96, O at 1.99, O at 2.06, O at 2.10 Å", "unpaired_electrons_tried_in_either_method": [0], "starts": {"HSE06": 1, "r²SCAN": 11}, "largest_force_ev_per_angstrom": 0.02, "relaxed_positions_of_atoms_that_moved_over_0.15_angstrom": {"La1": [0.96, 6.6, 3.65], "La2": [10.55, 5.49, 6.05], "La4": [4.12, 1.02, 2.08], "La5": [2.78, 9.55, 6.24], "La7": [7.13, 10.46, 5.16], "La10": [2.46, 10.19, 9.71], "La11": [7.31, 10.02, 1.23], "La12": [11.87, 1.32, 0.93], "La15": [5.1, 6.96, 7.87], "La16": [2.03, 2.91, 4.58], "La20": [8.34, 9.55, 8.42], "O21": [2.52, 7.15, 5.56], "O22": [8.91, 11.02, 6.45], "O27": [11.42, 2.2, 9.82], "O28": [0.96, 8.3, 2.09], "O29": [5.98, 4.75, 8.67], "O31": [10.5, 3.88, 7.92], "O32": [6.31, 2.66, 1.85], "O33": [4.92, 0.29, 9.56], "O34": [1.78, 1.34, 9.09], "O35": [5.71, 10.09, 3.11], "O37": [1.24, 10.92, 4.83], "O38": [9.57, 0.5, 8.8], "O39": [3.03, 4.41, 12.49], "O41": [9.77, 8.16, 1.81], "O42": [7.48, 8.34, 6.47], "O44": [4.74, 7.52, 3.37], "O45": [5.3, 2.27, 8.0], "O46": [7.11, 3.36, 6.54], "O47": [11.07, 10.34, 2.45], "O48": [11.39, 2.43, 3.01], "O49": [6.74, 0.05, 7.46], "O52": [5.28, 0.01, 0.2], "O55": [8.63, 6.43, 4.75], "O56": [9.3, 1.91, 11.05], "O57": [6.99, 7.78, 2.03], "O58": [11.31, 8.33, 4.07], "O59": [9.0, 9.66, 3.92], "O62": [8.84, 3.36, 2.64], "O65": [6.86, 1.28, 10.91], "O66": [3.17, 8.39, 8.34], "O68": [4.99, 9.19, 5.43], "O69": [2.12, 2.47, 2.14], "O74": [7.78, 2.85, 8.99], "O75": [4.55, 2.66, 10.76], "O76": [8.55, 6.09, 7.31], "O79": [3.22, 9.67, 3.61], "O83": [1.19, 10.69, 7.61], "O86": [9.96, 3.38, 5.08], "O87": [1.76, 11.22, 1.7], "O90": [8.31, 0.85, 1.78], "Si91": [10.21, 9.06, 3.07], "Si93": [7.69, 6.77, 6.05], "Si101": [10.28, 3.48, 3.51], "Si102": [7.69, 2.1, 2.56], "Si103": [4.69, 9.06, 3.85], "Si104": [7.86, 2.52, 10.63], "Si108": [5.33, 0.59, 7.96], "Si109": [5.22, 1.21, 10.89], "Sn110": [1.25, 9.97, 3.09]}}, {"charge": "−1", "unpaired_electrons": 1, "carriers": "on or beside the defect", "formation_energy_in_r2scan_ev": 7.81, "correction_included_in_hse06_ev": -0.01, "bonds_of_the_added_Sn": "O at 1.96, O at 2.08, O at 2.12, O at 2.13, O at 2.16 Å", "atoms_with_most_spin": [{"atom": "Sn110", "spin": 0.36}, {"atom": "O37", "spin": 0.15, "from_the_added_atom_angstrom": 2.1, "bonds": "Sn at 2.13, La at 2.51, La at 2.56, La at 2.73 Å"}, {"atom": "O28", "spin": 0.14, "from_the_added_atom_angstrom": 2.1, "bonds": "Sn at 2.08, La at 2.29, La at 2.29 Å"}], "unpaired_electrons_tried_in_either_method": [1], "starts": {"HSE06": 1, "r²SCAN": 17}, "largest_force_ev_per_angstrom": 0.013, "relaxed_positions_of_atoms_that_moved_over_0.15_angstrom": {"La1": [1.01, 6.68, 3.69], "La4": [4.03, 1.08, 2.0], "La5": [2.82, 9.58, 6.19], "La7": [7.13, 10.54, 5.21], "La10": [2.52, 10.17, 9.71], "La11": [7.51, 10.01, 1.35], "La12": [11.76, 1.22, 1.11], "La15": [5.07, 6.95, 7.86], "La16": [2.03, 2.84, 4.63], "La20": [8.35, 9.56, 8.42], "O21": [2.61, 7.13, 5.62], "O22": [8.99, 11.09, 6.4], "O27": [11.4, 2.19, 9.71], "O28": [0.86, 8.26, 2.04], "O31": [10.52, 3.96, 7.89], "O33": [4.99, 0.28, 9.57], "O34": [1.83, 1.31, 9.14], "O35": [5.93, 10.1, 3.12], "O37": [1.35, 11.23, 4.91], "O38": [9.55, 0.49, 8.84], "O39": [3.03, 4.25, 12.6], "O41": [9.73, 8.24, 1.77], "O42": [7.48, 8.37, 6.46], "O44": [4.71, 7.63, 3.29], "O45": [5.31, 2.27, 8.02], "O46": [7.12, 3.35, 6.54], "O47": [11.07, 10.29, 2.8], "O48": [11.35, 2.45, 3.12], "O49": [6.79, 0.09, 7.45], "O52": [5.3, -0.01, 0.22], "O56": [9.33, 1.99, 11.05], "O58": [11.0, 8.1, 4.21], "O59": [8.79, 9.63, 3.79], "O65": [6.9, 1.3, 10.96], "O66": [3.19, 8.4, 8.33], "O68": [5.01, 9.23, 5.4], "O74": [7.79, 2.86, 8.99], "O75": [4.58, 2.63, 10.79], "O76": [8.53, 6.13, 7.28], "O79": [3.42, 9.96, 3.5], "O83": [1.23, 10.69, 7.64], "O87": [1.62, 11.16, 1.8], "O90": [8.5, 0.97, 1.74], "Si93": [7.65, 6.8, 6.02], "Si103": [4.79, 9.17, 3.8], "Si104": [7.87, 2.55, 10.65], "Si108": [5.37, 0.6, 7.97], "Si109": [5.27, 1.18, 10.93], "Sn110": [1.31, 9.89, 3.26]}}, {"charge": "−2", "unpaired_electrons": 0, "carriers": "on or beside the defect", "lowest_of_the_charges_tried_at_fermi_levels": "above 3.95 eV", "formation_energy_in_r2scan_ev": 10.66, "correction_included_in_hse06_ev": 0.19, "bonds_of_the_added_Sn": "O at 1.98, O at 2.22, O at 2.23, O at 2.23, O at 2.36 Å", "other_minima": [{"uncorrected_energy_over_this_in_hse06_ev": 0.16, "unpaired_electrons": 0}], "unpaired_electrons_tried_in_either_method": [0, 2], "starts": {"HSE06": 2, "r²SCAN": 31}, "largest_force_ev_per_angstrom": 0.012, "relaxed_positions_of_atoms_that_moved_over_0.15_angstrom": {"La1": [1.04, 6.67, 3.69], "La4": [4.02, 1.01, 2.06], "La5": [2.85, 9.6, 6.2], "La7": [7.17, 10.56, 5.24], "La10": [2.55, 10.17, 9.72], "La11": [7.57, 9.98, 1.39], "La12": [11.83, 1.11, 1.21], "La13": [3.14, 3.32, 8.94], "La15": [5.06, 6.97, 7.85], "La16": [2.03, 2.79, 4.63], "La17": [11.12, 10.51, 5.62], "La20": [8.39, 9.56, 8.42], "O22": [9.05, 11.13, 6.37], "O25": [2.31, 2.35, 6.97], "O27": [11.4, 2.19, 9.67], "O28": [0.78, 8.13, 1.99], "O31": [10.55, 3.98, 7.86], "O33": [5.03, 0.29, 9.59], "O34": [1.87, 1.31, 9.17], "O35": [5.99, 10.08, 3.16], "O37": [1.34, 11.51, 4.98], "O38": [9.56, 0.47, 8.88], "O39": [2.99, 4.34, 12.52], "O41": [9.68, 8.29, 1.75], "O42": [7.55, 8.37, 6.45], "O44": [4.7, 7.66, 3.29], "O45": [5.34, 2.28, 8.05], "O47": [11.05, 10.25, 2.92], "O48": [11.35, 2.44, 3.12], "O49": [6.83, 0.12, 7.48], "O52": [5.29, -0.02, 0.24], "O56": [9.35, 2.0, 11.07], "O59": [8.74, 9.59, 3.78], "O64": [11.65, 1.34, 6.68], "O65": [6.92, 1.31, 10.99], "O66": [3.21, 8.42, 8.34], "O68": [5.09, 9.18, 5.47], "O69": [2.06, 2.42, 2.12], "O70": [10.41, 5.74, 0.38], "O74": [7.81, 2.87, 9.02], "O75": [4.6, 2.63, 10.82], "O76": [8.55, 6.12, 7.27], "O79": [3.53, 10.06, 3.67], "O83": [1.28, 10.7, 7.66], "O84": [10.5, 9.05, 7.39], "O87": [1.64, 11.02, 1.94], "O90": [8.51, 0.96, 1.77], "Si93": [7.67, 6.79, 6.03], "Si98": [1.32, 1.22, 7.62], "Si103": [4.86, 9.17, 3.87], "Si104": [7.89, 2.56, 10.67], "Si108": [5.41, 0.62, 8.0], "Si109": [5.29, 1.18, 10.96], "Sn110": [1.33, 9.74, 3.42]}}]}